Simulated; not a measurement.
{"material": "amorphous Y₀.₆Mg₀.₄O₁.₃ on 4H-SiC", "family": "amorphous insulators on GaN and silicon carbide", "design": {"channel": "4H-SiC", "host": "Y", "guest": "Mg", "share": 0.4, "nitrogen": 0}, "what": "one periodic stack of amorphous Y₀.₆Mg₀.₄O₁.₃ and 4H-SiC(0001), with two interfaces", "formula": "Mg17Y26C120H24O68Si120", "method": "Quenched from the melt with the learned potential PET-MAD, and partly relaxed in r²SCAN with the channel's inner planes held. The barriers use this stack's line-up, HSE06 edges for the channel, and dielectric-dependent PBE0 edges for the vibrating glass. The channel is two mirrored halves, whose backs are capped with hydrogen and face each other across a gap.", "check_against_measurements": {"summary": "Barriers for holes were compared with 18 photoemission values from three groups, mostly of simple oxides on GaN. A change of insulator within one group's values was 0.63 eV off, against 1.03 eV for predicting no change, but among the metal oxides alone it was hardly better than predicting no change. Barriers for electrons failed the same check (1.6 eV off, no better than no change), and oxynitrides, the interface's own dipole and the other properties are unchecked.", "properties": {"barrier for holes": {"bar": "missed, with an error in a change of 0.63 eV, where 0.5 was allowed and predicting no change gives 1.03", "least_change_taken_as_resolved": "0.65 eV"}}, "failed": {"barrier for electrons": "an error in a change of 1.63 eV, against a bar of 0.50 and 1.60 for predicting no change"}}, "known_limit": "Against 12 measured cases on GaN and SiC, ten of this method's conduction edges were within about 0.8 eV, as often high as low. MgO's was about 3 eV too low, and that of an oxide of Al and Ti 1.5 eV too high. So a change in the barrier for electrons between insulators was no better than predicting none.", "caveats": ["By our own rule, a cell is partly crystallised if its cations' strongest Bragg peak is over half a perfect crystal's. Glassy ones have 0.15 to 0.4 of it, and some lie between.", "The hybrid's gaps of these glasses can miss those of real films by about 2 eV either way. Silica's is 9.9 eV against a measured 8.9 (Afanas'ev and Stesmans, 2000), and MgO's barriers on GaN are 2.3 eV for holes and 0.1 for electrons, against a measured 1.2 and 2.8 (Supardan and colleagues, 2019)."], "quench_ps": 13.8, "partly_crystallised": false, "strongest_bragg_peak_of_the_cations": 0.433, "barriers_ev": {"electrons": 0.554, "holes": 1.889}, "r2scan_gap_at_one_k_point_ev": 1.915, "largest_force_left_ev_angstrom": 0.214, "structure_from_learned_potential": {"lattice_angstrom": [[9.228, 5.328, 0.0], [-9.228, 5.328, 0.0], [0.0, 0.0, 44.52]], "sites_fractional": [["Si", 0.0029, 0.5037, 0.6157], ["Si", 0.168, 0.8425, 0.6164], ["Si", 0.0057, 0.0124, 0.6157], ["Si", 0.1734, 0.3417, 0.6168], ["Si", 0.337, 0.6746, 0.6164], ["Si", 0.3359, 0.1746, 0.6164], ["Si", 0.5058, 0.5044, 0.6164], ["Si", 0.6701, 0.8371, 0.6165], ["Si", 0.5011, 0.0045, 0.6162], ["Si", 0.6736, 0.3321, 0.6151], ["Si", 0.8347, 0.6676, 0.6168], ["Si", 0.835, 0.1683, 0.6126], ["C", 0.1689, 0.6729, 0.6021], ["C", 0.3352, 0.006, 0.6018], ["C", 0.1715, 0.1752, 0.601], ["C", 0.3388, 0.5072, 0.602], ["C", 0.503, 0.8382, 0.6018], ["C", 0.506, 0.3372, 0.602], ["C", 0.6703, 0.6702, 0.6018], ["C", 0.8357, 0.0023, 0.6009], ["C", 0.6678, 0.1662, 0.6002], ["C", 0.8366, 0.5029, 0.6013], ["C", 1.0, 0.8386, 0.6023], ["C", 0.0043, 0.3377, 0.6015], ["Si", 0.1671, 0.6679, 0.5595], ["Si", 0.3334, 0.0009, 0.5594], ["Si", 0.1677, 0.1682, 0.5591], ["Si", 0.3344, 0.5013, 0.5596], ["Si", 0.5003, 0.8339, 0.5595], ["Si", 0.5009, 0.334, 0.5595], ["Si", 0.6672, 0.6671, 0.5595], ["Si", 0.8335, 0.0001, 0.5588], ["Si", 0.6666, 0.1661, 0.5584], ["Si", 0.8338, 0.5008, 0.5592], ["Si", 0.9997, 0.8341, 0.5596], ["Si", 0.0006, 0.3337, 0.559], ["C", 0.1667, 0.5, 0.545], ["C", 0.3333, 0.8333, 0.545], ["C", 0.1667, 1.0, 0.545], ["C", 0.3333, 0.3333, 0.545], ["C", 0.5, 0.6667, 0.545], ["C", 0.5, 0.1667, 0.545], ["C", 0.6667, 0.5, 0.545], ["C", 0.8333, 0.8333, 0.545], ["C", 0.6667, 1.0, 0.545], ["C", 0.8333, 0.3333, 0.545], ["C", 0.0, 0.6667, 0.545], ["C", 0.0, 0.1667, 0.545], ["Si", 0.1667, 0.5, 0.5024], ["Si", 0.3333, 0.8333, 0.5024], ["Si", 0.1667, 1.0, 0.5024], ["Si", 0.3333, 0.3333, 0.5024], ["Si", 0.5, 0.6667, 0.5024], ["Si", 0.5, 0.1667, 0.5024], ["Si", 0.6667, 0.5, 0.5024], ["Si", 0.8333, 0.8333, 0.5024], ["Si", 0.6667, 1.0, 0.5024], ["Si", 0.8333, 0.3333, 0.5024], ["Si", 0.0, 0.6667, 0.5024], ["Si", 0.0, 0.1667, 0.5024], ["C", 0.1667, 0.6667, 0.4883], ["C", 0.3333, 0.0, 0.4883], ["C", 0.1667, 0.1667, 0.4883], ["C", 0.3333, 0.5, 0.4883], ["C", 0.5, 0.8333, 0.4883], ["C", 0.5, 0.3333, 0.4883], ["C", 0.6667, 0.6667, 0.4883], ["C", 0.8333, 0.0, 0.4883], ["C", 0.6667, 0.1667, 0.4883], ["C", 0.8333, 0.5, 0.4883], ["C", 0.0, 0.8333, 0.4883], ["C", 0.0, 0.3333, 0.4883], ["Si", 0.1667, 0.6667, 0.4459], ["Si", 0.3333, 0.0, 0.4459], ["Si", 0.1667, 0.1667, 0.4459], ["Si", 0.3333, 0.5, 0.4459], ["Si", 0.5, 0.8333, 0.4459], ["Si", 0.5, 0.3333, 0.4459], ["Si", 0.6667, 0.6667, 0.4459], ["Si", 0.8333, 0.0, 0.4459], ["Si", 0.6667, 0.1667, 0.4459], ["Si", 0.8333, 0.5, 0.4459], ["Si", 0.0, 0.8333, 0.4459], ["Si", 0.0, 0.3333, 0.4459], ["C", 1.0, 0.5, 0.4319], ["C", 0.1667, 0.8333, 0.4319], ["C", 0.0, 0.0, 0.4319], ["C", 0.1667, 0.3333, 0.4319], ["C", 0.3333, 0.6667, 0.4319], ["C", 0.3333, 0.1667, 0.4319], ["C", 0.5, 0.5, 0.4319], ["C", 0.6667, 0.8333, 0.4319], ["C", 0.5, 1.0, 0.4319], ["C", 0.6667, 0.3333, 0.4319], ["C", 0.8333, 0.6667, 0.4319], ["C", 0.8333, 0.1667, 0.4319], ["Si", 1.0, 0.5, 0.3893], ["Si", 0.1667, 0.8333, 0.3893], ["Si", 0.0, 0.0, 0.3893], ["Si", 0.1667, 0.3333, 0.3893], ["Si", 0.3333, 0.6667, 0.3893], ["Si", 0.3333, 0.1667, 0.3893], ["Si", 0.5, 0.5, 0.3893], ["Si", 0.6667, 0.8333, 0.3893], ["Si", 0.5, 1.0, 0.3893], ["Si", 0.6667, 0.3333, 0.3893], ["Si", 0.8333, 0.6667, 0.3893], ["Si", 0.8333, 0.1667, 0.3893], ["C", 0.1667, 0.6667, 0.3752], ["C", 0.3333, 0.0, 0.3752], ["C", 0.1667, 0.1667, 0.3752], ["C", 0.3333, 0.5, 0.3752], ["C", 0.5, 0.8333, 0.3752], ["C", 0.5, 0.3333, 0.3752], ["C", 0.6667, 0.6667, 0.3752], ["C", 0.8333, 0.0, 0.3752], ["C", 0.6667, 0.1667, 0.3752], ["C", 0.8333, 0.5, 0.3752], ["C", 0.0, 0.8333, 0.3752], ["C", 0.0, 0.3333, 0.3752], ["H", 0.1667, 0.6667, 0.3511], ["H", 0.3333, 0.0, 0.3511], ["H", 0.1667, 0.1667, 0.3511], ["H", 0.3333, 0.5, 0.3511], ["H", 0.5, 0.8333, 0.3511], ["H", 0.5, 0.3333, 0.3511], ["H", 0.6667, 0.6667, 0.3511], ["H", 0.8333, 0.0, 0.3511], ["H", 0.6667, 0.1667, 0.3511], ["H", 0.8333, 0.5, 0.3511], ["H", 0.0, 0.8333, 0.3511], ["H", 0.0, 0.3333, 0.3511], ["Si", 0.9942, 0.5035, 0.9995], ["Si", 0.1704, 0.8336, 0.9997], ["Si", 0.0009, 0.0036, 0.9997], ["Si", 0.1644, 0.3368, 0.0], ["Si", 0.3372, 0.6651, 0.9998], ["Si", 0.3337, 0.17, 0.9991], ["Si", 0.5037, 0.5034, 0.0005], ["Si", 0.6684, 0.8383, 0.0002], ["Si", 0.5016, 0.0003, 0.9983], ["Si", 0.6635, 0.3323, 0.9997], ["Si", 0.8339, 0.6729, 0.0015], ["Si", 0.8374, 0.1736, 0.9986], ["C", 0.1679, 0.6667, 0.0132], ["C", 0.3357, 0.0035, 0.0128], ["C", 0.1675, 0.1695, 0.0133], ["C", 0.3347, 0.4995, 0.0143], ["C", 0.5007, 0.8356, 0.0137], ["C", 0.4988, 0.3338, 0.0139], ["C", 0.6667, 0.6712, 0.0147], ["C", 0.8354, 0.0049, 0.0136], ["C", 0.6672, 0.1671, 0.013], ["C", 0.8284, 0.5016, 0.0142], ["C", 0.0045, 0.8375, 0.0139], ["C", 0.9998, 0.3385, 0.0139], ["Si", 0.1668, 0.6664, 0.0562], ["Si", 0.334, 0.0008, 0.0561], ["Si", 0.167, 0.1671, 0.0563], ["Si", 0.3334, 0.4999, 0.0566], ["Si", 0.5002, 0.834, 0.0564], ["Si", 0.4996, 0.3331, 0.0566], ["Si", 0.6664, 0.6674, 0.0569], ["Si", 0.8337, 0.0011, 0.0563], ["Si", 0.6668, 0.1665, 0.056], ["Si", 0.8322, 0.4999, 0.0566], ["Si", 0.0011, 0.8342, 0.0566], ["Si", 0.9998, 0.3342, 0.0564], ["C", 0.1667, 0.5, 0.0706], ["C", 0.3333, 0.8333, 0.0706], ["C", 0.1667, 1.0, 0.0706], ["C", 0.3333, 0.3333, 0.0706], ["C", 0.5, 0.6667, 0.0706], ["C", 0.5, 0.1667, 0.0706], ["C", 0.6667, 0.5, 0.0706], ["C", 0.8333, 0.8333, 0.0706], ["C", 0.6667, 1.0, 0.0706], ["C", 0.8333, 0.3333, 0.0706], ["C", 0.0, 0.6667, 0.0706], ["C", 0.0, 0.1667, 0.0706], ["Si", 0.1667, 0.5, 0.1131], ["Si", 0.3333, 0.8333, 0.1131], ["Si", 0.1667, 1.0, 0.1131], ["Si", 0.3333, 0.3333, 0.1131], ["Si", 0.5, 0.6667, 0.1131], ["Si", 0.5, 0.1667, 0.1131], ["Si", 0.6667, 0.5, 0.1131], ["Si", 0.8333, 0.8333, 0.1131], ["Si", 0.6667, 1.0, 0.1131], ["Si", 0.8333, 0.3333, 0.1131], ["Si", 0.0, 0.6667, 0.1131], ["Si", 0.0, 0.1667, 0.1131], ["C", 0.1667, 0.6667, 0.1273], ["C", 0.3333, 0.0, 0.1273], ["C", 0.1667, 0.1667, 0.1273], ["C", 0.3333, 0.5, 0.1273], ["C", 0.5, 0.8333, 0.1273], ["C", 0.5, 0.3333, 0.1273], ["C", 0.6667, 0.6667, 0.1273], ["C", 0.8333, 0.0, 0.1273], ["C", 0.6667, 0.1667, 0.1273], ["C", 0.8333, 0.5, 0.1273], ["C", 0.0, 0.8333, 0.1273], ["C", 0.0, 0.3333, 0.1273], ["Si", 0.1667, 0.6667, 0.1697], ["Si", 0.3333, 0.0, 0.1697], ["Si", 0.1667, 0.1667, 0.1697], ["Si", 0.3333, 0.5, 0.1697], ["Si", 0.5, 0.8333, 0.1697], ["Si", 0.5, 0.3333, 0.1697], ["Si", 0.6667, 0.6667, 0.1697], ["Si", 0.8333, 0.0, 0.1697], ["Si", 0.6667, 0.1667, 0.1697], ["Si", 0.8333, 0.5, 0.1697], ["Si", 0.0, 0.8333, 0.1697], ["Si", 0.0, 0.3333, 0.1697], ["C", 1.0, 0.5, 0.1837], ["C", 0.1667, 0.8333, 0.1837], ["C", 0.0, 0.0, 0.1837], ["C", 0.1667, 0.3333, 0.1837], ["C", 0.3333, 0.6667, 0.1837], ["C", 0.3333, 0.1667, 0.1837], ["C", 0.5, 0.5, 0.1837], ["C", 0.6667, 0.8333, 0.1837], ["C", 0.5, 1.0, 0.1837], ["C", 0.6667, 0.3333, 0.1837], ["C", 0.8333, 0.6667, 0.1837], ["C", 0.8333, 0.1667, 0.1837], ["Si", 1.0, 0.5, 0.2262], ["Si", 0.1667, 0.8333, 0.2262], ["Si", 0.0, 0.0, 0.2262], ["Si", 0.1667, 0.3333, 0.2262], ["Si", 0.3333, 0.6667, 0.2262], ["Si", 0.3333, 0.1667, 0.2262], ["Si", 0.5, 0.5, 0.2262], ["Si", 0.6667, 0.8333, 0.2262], ["Si", 0.5, 1.0, 0.2262], ["Si", 0.6667, 0.3333, 0.2262], ["Si", 0.8333, 0.6667, 0.2262], ["Si", 0.8333, 0.1667, 0.2262], ["C", 0.1667, 0.6667, 0.2404], ["C", 0.3333, 0.0, 0.2404], ["C", 0.1667, 0.1667, 0.2404], ["C", 0.3333, 0.5, 0.2404], ["C", 0.5, 0.8333, 0.2404], ["C", 0.5, 0.3333, 0.2404], ["C", 0.6667, 0.6667, 0.2404], ["C", 0.8333, 0.0, 0.2404], ["C", 0.6667, 0.1667, 0.2404], ["C", 0.8333, 0.5, 0.2404], ["C", 0.0, 0.8333, 0.2404], ["C", 0.0, 0.3333, 0.2404], ["H", 0.1667, 0.6667, 0.2644], ["H", 0.3333, 0.0, 0.2644], ["H", 0.1667, 0.1667, 0.2644], ["H", 0.3333, 0.5, 0.2644], ["H", 0.5, 0.8333, 0.2644], ["H", 0.5, 0.3333, 0.2644], ["H", 0.6667, 0.6667, 0.2644], ["H", 0.8333, 0.0, 0.2644], ["H", 0.6667, 0.1667, 0.2644], ["H", 0.8333, 0.5, 0.2644], ["H", 0.0, 0.8333, 0.2644], ["H", 0.0, 0.3333, 0.2644], ["Y", 0.1486, 0.9717, 0.9335], ["Y", 0.793, 0.7849, 0.8684], ["O", 0.6912, 0.3172, 0.6509], ["O", 0.0208, 0.2262, 0.7048], ["Y", 0.7088, 0.0404, 0.9273], ["O", 0.5139, 0.505, 0.6531], ["O", 0.8378, 0.8575, 0.7197], ["O", 0.1615, 0.594, 0.7857], ["Y", 0.7658, 0.5131, 0.9343], ["Y", 0.1468, 0.6785, 0.6832], ["Y", 0.4629, 0.3975, 0.7474], ["O", 0.7931, 0.9162, 0.8312], ["Y", 0.3342, 0.5562, 0.8057], ["Mg", 0.7564, 0.0726, 0.814], ["Mg", 0.1392, 0.3703, 0.7375], ["O", 0.6141, 0.3666, 0.8459], ["O", 0.3078, 0.3577, 0.7126], ["O", 0.3385, 0.0313, 0.8266], ["Y", 0.3677, 0.0687, 0.6886], ["O", 0.0709, 0.0513, 0.7717], ["O", 0.3546, 0.8699, 0.7055], ["O", 0.6758, 0.8442, 0.963], ["O", 0.9631, 0.8032, 0.9086], ["O", 0.7542, 0.9126, 0.7742], ["Mg", 0.629, 0.7751, 0.8053], ["O", 0.6443, 0.5747, 0.9014], ["O", 0.1861, 0.8363, 0.9624], ["O", 0.7427, 0.8744, 0.9068], ["Y", 0.4603, 0.4334, 0.868], ["O", 0.5, 0.9968, 0.9606], ["Y", 0.0379, 0.6725, 0.8794], ["O", 0.9394, 0.2405, 0.8941], ["Mg", 0.0802, 0.2836, 0.8588], ["O", 0.4958, 0.7225, 0.7192], ["O", 0.0219, 0.8523, 0.8457], ["O", 0.6245, 0.1207, 0.7862], ["O", 0.501, 0.0132, 0.6525], ["O", 0.5245, 0.2557, 0.7166], ["O", 0.6226, 0.09, 0.8436], ["Mg", 0.166, 0.2, 0.6817], ["O", 0.6538, 0.5655, 0.7224], ["Y", 0.3213, 0.7396, 0.7464], ["Mg", 0.3303, 0.3566, 0.9445], ["Mg", 0.3003, 0.6322, 0.8798], ["O", 0.8332, 0.4296, 0.7095], ["O", 0.847, 0.1852, 0.9618], ["O", 0.5737, 0.5993, 0.7788], ["Y", 0.7858, 0.2984, 0.8673], ["O", 0.1671, 0.6214, 0.9107], ["O", 0.5812, 0.6192, 0.8384], ["Y", 0.3692, 0.5381, 0.685], ["Y", 0.8895, 0.2927, 0.681], ["O", 0.8331, 0.6882, 0.965], ["O", 0.1638, 0.0366, 0.7065], ["Mg", 0.8421, 0.8428, 0.9404], ["O", 0.2554, 0.7657, 0.8552], ["O", 0.9226, 0.2559, 0.8305], ["O", 0.4564, 0.8148, 0.9049], ["Mg", 0.4385, 0.9578, 0.7957], ["Y", 0.2461, 0.1862, 0.8009], ["Mg", 0.4998, 0.1592, 0.9389], ["Y", 0.6598, 0.4508, 0.6825], ["O", 0.6141, 0.1543, 0.9045], ["O", 0.1627, 0.8522, 0.653], ["O", 0.3469, 0.4659, 0.9081], ["O", 0.1827, 0.3554, 0.653], ["O", 0.3532, 0.662, 0.9634], ["Y", 0.4443, 0.9729, 0.8727], ["Y", 0.0371, 0.4012, 0.9302], ["O", 0.721, 0.1002, 0.7098], ["O", 0.3035, 0.0415, 0.8976], ["O", 0.3317, 0.1853, 0.6526], ["O", 0.6765, 0.8447, 0.6525], ["O", 0.964, 0.7636, 0.7802], ["Y", 0.6972, 0.2413, 0.7444], ["O", 0.2701, 0.8966, 0.7695], ["O", 0.9568, 0.5505, 0.8374], ["O", 0.5095, 0.503, 0.9634], ["Mg", 0.6416, 0.4904, 0.8071], ["O", 0.9704, 0.5049, 0.9635], ["Y", 0.5684, 0.903, 0.6863], ["O", 0.6472, 0.3227, 0.9627], ["Mg", 0.9166, 0.9045, 0.798], ["O", 0.0061, 0.4984, 0.6521], ["O", 0.7681, 0.4387, 0.7774], ["O", 0.0434, 0.7489, 0.7158], ["Mg", 0.2003, 0.0264, 0.859], ["O", 0.0128, 0.0365, 0.6517], ["Mg", 0.1226, 0.9224, 0.746], ["Y", 0.9002, 0.0669, 0.7404], ["O", 0.0006, 0.0015, 0.9625], ["O", 0.1946, 0.5526, 0.7154], ["Mg", 0.5486, 0.2049, 0.8181], ["O", 0.3343, 0.1757, 0.9601], ["O", 0.2585, 0.3738, 0.775], ["O", 0.2152, 0.2092, 0.849], ["O", 0.2637, 0.481, 0.8505], ["Mg", 0.3072, 0.7771, 0.9383], ["Y", 0.8587, 0.6108, 0.7433], ["Y", 0.129, 0.7693, 0.8115], ["O", 0.3376, 0.6847, 0.6533], ["Mg", 0.6576, 0.7412, 0.743], ["O", 0.8787, 0.468, 0.9015], ["Y", 0.5267, 0.6706, 0.9287], ["Y", 0.9484, 0.4156, 0.7976], ["O", 0.4706, 0.2951, 0.7899], ["Y", 0.9625, 0.8601, 0.6826], ["O", 0.4532, 0.7842, 0.7931], ["O", 0.1616, 0.338, 0.9632], ["O", 0.8325, 0.6574, 0.6536], ["O", 0.9298, 0.2803, 0.7585]]}, "structure_after_r2scan": {"lattice_angstrom": [[9.228, 5.328, 0.0], [-9.228, 5.328, 0.0], [0.0, 0.0, 44.52]], "sites_fractional": [["Si", 0.9993, 0.5003, 0.6159], ["Si", 0.1658, 0.8389, 0.6163], ["Si", 0.0045, 0.0061, 0.6154], ["Si", 0.1695, 0.3341, 0.6164], ["Si", 0.3334, 0.6707, 0.6168], ["Si", 0.3365, 0.172, 0.617], ["Si", 0.5008, 0.5022, 0.6166], ["Si", 0.667, 0.8333, 0.6164], ["Si", 0.4969, 0.9979, 0.6171], ["Si", 0.6736, 0.331, 0.6154], ["Si", 0.8309, 0.6625, 0.6166], ["Si", 0.833, 0.1648, 0.6062], ["C", 0.1659, 0.6689, 0.6025], ["C", 0.3341, 0.0032, 0.6022], ["C", 0.1703, 0.1701, 0.6013], ["C", 0.3336, 0.5025, 0.6022], ["C", 0.5007, 0.8345, 0.6021], ["C", 0.5053, 0.3358, 0.6026], ["C", 0.667, 0.6671, 0.602], ["C", 0.8343, 0.999, 0.6007], ["C", 0.6645, 0.1624, 0.6006], ["C", 0.8348, 0.4995, 0.6012], ["C", 0.9975, 0.834, 0.6021], ["C", 0.0012, 0.3338, 0.6015], ["Si", 0.1664, 0.6676, 0.5597], ["Si", 0.3331, 0.0002, 0.5597], ["Si", 0.1682, 0.1673, 0.5593], ["Si", 0.3339, 0.5006, 0.5597], ["Si", 0.4994, 0.8328, 0.5596], ["Si", 0.5011, 0.3342, 0.5598], ["Si", 0.6662, 0.6663, 0.5596], ["Si", 0.8332, 0.9987, 0.558], ["Si", 0.665, 0.1654, 0.558], ["Si", 0.8336, 0.5007, 0.5591], ["Si", 0.9995, 0.8332, 0.5596], ["Si", 0.0009, 0.334, 0.5582], ["C", 0.1667, 0.5, 0.545], ["C", 0.3333, 0.8333, 0.545], ["C", 0.1667, 1.0, 0.545], ["C", 0.3333, 0.3333, 0.545], ["C", 0.5, 0.6667, 0.545], ["C", 0.5, 0.1667, 0.545], ["C", 0.6667, 0.5, 0.545], ["C", 0.8333, 0.8333, 0.545], ["C", 0.6667, 1.0, 0.545], ["C", 0.8333, 0.3333, 0.545], ["C", 0.0, 0.6667, 0.545], ["C", 0.0, 0.1667, 0.545], ["Si", 0.1667, 0.5, 0.5024], ["Si", 0.3333, 0.8333, 0.5024], ["Si", 0.1667, 1.0, 0.5024], ["Si", 0.3333, 0.3333, 0.5024], ["Si", 0.5, 0.6667, 0.5024], ["Si", 0.5, 0.1667, 0.5024], ["Si", 0.6667, 0.5, 0.5024], ["Si", 0.8333, 0.8333, 0.5024], ["Si", 0.6667, 1.0, 0.5024], ["Si", 0.8333, 0.3333, 0.5024], ["Si", 0.0, 0.6667, 0.5024], ["Si", 0.0, 0.1667, 0.5024], ["C", 0.1667, 0.6667, 0.4883], ["C", 0.3333, 0.0, 0.4883], ["C", 0.1667, 0.1667, 0.4883], ["C", 0.3333, 0.5, 0.4883], ["C", 0.5, 0.8333, 0.4883], ["C", 0.5, 0.3333, 0.4883], ["C", 0.6667, 0.6667, 0.4883], ["C", 0.8333, 0.0, 0.4883], ["C", 0.6667, 0.1667, 0.4883], ["C", 0.8333, 0.5, 0.4883], ["C", 0.0, 0.8333, 0.4883], ["C", 0.0, 0.3333, 0.4883], ["Si", 0.1667, 0.6667, 0.4459], ["Si", 0.3333, 0.0, 0.4459], ["Si", 0.1667, 0.1667, 0.4459], ["Si", 0.3333, 0.5, 0.4459], ["Si", 0.5, 0.8333, 0.4459], ["Si", 0.5, 0.3333, 0.4459], ["Si", 0.6667, 0.6667, 0.4459], ["Si", 0.8333, 0.0, 0.4459], ["Si", 0.6667, 0.1667, 0.4459], ["Si", 0.8333, 0.5, 0.4459], ["Si", 0.0, 0.8333, 0.4459], ["Si", 0.0, 0.3333, 0.4459], ["C", 1.0, 0.5, 0.4319], ["C", 0.1667, 0.8333, 0.4319], ["C", 0.0, 0.0, 0.4319], ["C", 0.1667, 0.3333, 0.4319], ["C", 0.3333, 0.6667, 0.4319], ["C", 0.3333, 0.1667, 0.4319], ["C", 0.5, 0.5, 0.4319], ["C", 0.6667, 0.8333, 0.4319], ["C", 0.5, 1.0, 0.4319], ["C", 0.6667, 0.3333, 0.4319], ["C", 0.8333, 0.6667, 0.4319], ["C", 0.8333, 0.1667, 0.4319], ["Si", 1.0, 0.5, 0.3893], ["Si", 0.1667, 0.8333, 0.3893], ["Si", 0.0, 0.0, 0.3893], ["Si", 0.1667, 0.3333, 0.3893], ["Si", 0.3333, 0.6667, 0.3893], ["Si", 0.3333, 0.1667, 0.3893], ["Si", 0.5, 0.5, 0.3893], ["Si", 0.6667, 0.8333, 0.3893], ["Si", 0.5, 1.0, 0.3893], ["Si", 0.6667, 0.3333, 0.3893], ["Si", 0.8333, 0.6667, 0.3893], ["Si", 0.8333, 0.1667, 0.3893], ["C", 0.1667, 0.6667, 0.3752], ["C", 0.3333, 0.0, 0.3752], ["C", 0.1667, 0.1667, 0.3752], ["C", 0.3333, 0.5, 0.3752], ["C", 0.5, 0.8333, 0.3752], ["C", 0.5, 0.3333, 0.3752], ["C", 0.6667, 0.6667, 0.3752], ["C", 0.8333, 0.0, 0.3752], ["C", 0.6667, 0.1667, 0.3752], ["C", 0.8333, 0.5, 0.3752], ["C", 0.0, 0.8333, 0.3752], ["C", 0.0, 0.3333, 0.3752], ["H", 0.1667, 0.6667, 0.3511], ["H", 0.3333, 0.0, 0.3511], ["H", 0.1667, 0.1667, 0.3511], ["H", 0.3333, 0.5, 0.3511], ["H", 0.5, 0.8333, 0.3511], ["H", 0.5, 0.3333, 0.3511], ["H", 0.6667, 0.6667, 0.3511], ["H", 0.8333, 0.0, 0.3511], ["H", 0.6667, 0.1667, 0.3511], ["H", 0.8333, 0.5, 0.3511], ["H", 0.0, 0.8333, 0.3511], ["H", 0.0, 0.3333, 0.3511], ["Si", 0.9926, 0.5001, 0.9999], ["Si", 0.1683, 0.829, 1.0], ["Si", 0.999, 0.9997, 0.9995], ["Si", 0.161, 0.3332, 0.0001], ["Si", 0.3353, 0.6621, 1.0], ["Si", 0.3307, 0.1645, 0.999], ["Si", 0.5006, 0.4991, 0.0007], ["Si", 0.6649, 0.8337, 0.0004], ["Si", 0.5003, 0.9962, 0.9991], ["Si", 0.6629, 0.3306, 1.0], ["Si", 0.8309, 0.6686, 0.0022], ["Si", 0.8328, 0.168, 0.9987], ["C", 0.1663, 0.6632, 0.0136], ["C", 0.3335, 0.9995, 0.0129], ["C", 0.1655, 0.1663, 0.0131], ["C", 0.332, 0.496, 0.0144], ["C", 0.4987, 0.8319, 0.0143], ["C", 0.4966, 0.3299, 0.0138], ["C", 0.6638, 0.6672, 0.015], ["C", 0.8333, 0.0008, 0.0134], ["C", 0.6655, 0.1649, 0.0135], ["C", 0.8276, 0.4992, 0.0146], ["C", 0.0027, 0.8342, 0.014], ["C", 0.9965, 0.334, 0.0139], ["Si", 0.1666, 0.6658, 0.0562], ["Si", 0.3336, 0.0003, 0.0561], ["Si", 0.1667, 0.1665, 0.0561], ["Si", 0.333, 0.4992, 0.0565], ["Si", 0.4999, 0.8333, 0.0565], ["Si", 0.499, 0.3323, 0.0564], ["Si", 0.6656, 0.6666, 0.0569], ["Si", 0.8334, 0.0004, 0.0562], ["Si", 0.6666, 0.1662, 0.0561], ["Si", 0.832, 0.4994, 0.0567], ["Si", 0.0009, 0.8338, 0.0565], ["Si", 0.9992, 0.3334, 0.0563], ["C", 0.1667, 0.5, 0.0706], ["C", 0.3333, 0.8333, 0.0706], ["C", 0.1667, 1.0, 0.0706], ["C", 0.3333, 0.3333, 0.0706], ["C", 0.5, 0.6667, 0.0706], ["C", 0.5, 0.1667, 0.0706], ["C", 0.6667, 0.5, 0.0706], ["C", 0.8333, 0.8333, 0.0706], ["C", 0.6667, 1.0, 0.0706], ["C", 0.8333, 0.3333, 0.0706], ["C", 0.0, 0.6667, 0.0706], ["C", 0.0, 0.1667, 0.0706], ["Si", 0.1667, 0.5, 0.1131], ["Si", 0.3333, 0.8333, 0.1131], ["Si", 0.1667, 1.0, 0.1131], ["Si", 0.3333, 0.3333, 0.1131], ["Si", 0.5, 0.6667, 0.1131], ["Si", 0.5, 0.1667, 0.1131], ["Si", 0.6667, 0.5, 0.1131], ["Si", 0.8333, 0.8333, 0.1131], ["Si", 0.6667, 1.0, 0.1131], ["Si", 0.8333, 0.3333, 0.1131], ["Si", 0.0, 0.6667, 0.1131], ["Si", 0.0, 0.1667, 0.1131], ["C", 0.1667, 0.6667, 0.1273], ["C", 0.3333, 0.0, 0.1273], ["C", 0.1667, 0.1667, 0.1273], ["C", 0.3333, 0.5, 0.1273], ["C", 0.5, 0.8333, 0.1273], ["C", 0.5, 0.3333, 0.1273], ["C", 0.6667, 0.6667, 0.1273], ["C", 0.8333, 0.0, 0.1273], ["C", 0.6667, 0.1667, 0.1273], ["C", 0.8333, 0.5, 0.1273], ["C", 0.0, 0.8333, 0.1273], ["C", 0.0, 0.3333, 0.1273], ["Si", 0.1667, 0.6667, 0.1697], ["Si", 0.3333, 0.0, 0.1697], ["Si", 0.1667, 0.1667, 0.1697], ["Si", 0.3333, 0.5, 0.1697], ["Si", 0.5, 0.8333, 0.1697], ["Si", 0.5, 0.3333, 0.1697], ["Si", 0.6667, 0.6667, 0.1697], ["Si", 0.8333, 0.0, 0.1697], ["Si", 0.6667, 0.1667, 0.1697], ["Si", 0.8333, 0.5, 0.1697], ["Si", 0.0, 0.8333, 0.1697], ["Si", 0.0, 0.3333, 0.1697], ["C", 1.0, 0.5, 0.1837], ["C", 0.1667, 0.8333, 0.1837], ["C", 0.0, 0.0, 0.1837], ["C", 0.1667, 0.3333, 0.1837], ["C", 0.3333, 0.6667, 0.1837], ["C", 0.3333, 0.1667, 0.1837], ["C", 0.5, 0.5, 0.1837], ["C", 0.6667, 0.8333, 0.1837], ["C", 0.5, 1.0, 0.1837], ["C", 0.6667, 0.3333, 0.1837], ["C", 0.8333, 0.6667, 0.1837], ["C", 0.8333, 0.1667, 0.1837], ["Si", 1.0, 0.5, 0.2262], ["Si", 0.1667, 0.8333, 0.2262], ["Si", 0.0, 0.0, 0.2262], ["Si", 0.1667, 0.3333, 0.2262], ["Si", 0.3333, 0.6667, 0.2262], ["Si", 0.3333, 0.1667, 0.2262], ["Si", 0.5, 0.5, 0.2262], ["Si", 0.6667, 0.8333, 0.2262], ["Si", 0.5, 1.0, 0.2262], ["Si", 0.6667, 0.3333, 0.2262], ["Si", 0.8333, 0.6667, 0.2262], ["Si", 0.8333, 0.1667, 0.2262], ["C", 0.1667, 0.6667, 0.2404], ["C", 0.3333, 0.0, 0.2404], ["C", 0.1667, 0.1667, 0.2404], ["C", 0.3333, 0.5, 0.2404], ["C", 0.5, 0.8333, 0.2404], ["C", 0.5, 0.3333, 0.2404], ["C", 0.6667, 0.6667, 0.2404], ["C", 0.8333, 0.0, 0.2404], ["C", 0.6667, 0.1667, 0.2404], ["C", 0.8333, 0.5, 0.2404], ["C", 0.0, 0.8333, 0.2404], ["C", 0.0, 0.3333, 0.2404], ["H", 0.1667, 0.6667, 0.2644], ["H", 0.3333, 0.0, 0.2644], ["H", 0.1667, 0.1667, 0.2644], ["H", 0.3333, 0.5, 0.2644], ["H", 0.5, 0.8333, 0.2644], ["H", 0.5, 0.3333, 0.2644], ["H", 0.6667, 0.6667, 0.2644], ["H", 0.8333, 0.0, 0.2644], ["H", 0.6667, 0.1667, 0.2644], ["H", 0.8333, 0.5, 0.2644], ["H", 0.0, 0.8333, 0.2644], ["H", 0.0, 0.3333, 0.2644], ["Y", 0.1353, 0.9478, 0.9324], ["Y", 0.7807, 0.7559, 0.8707], ["O", 0.6944, 0.3132, 0.6512], ["O", 0.9868, 0.1996, 0.7038], ["Y", 0.6963, 0.0279, 0.9262], ["O", 0.4973, 0.5019, 0.6534], ["O", 0.7577, 0.858, 0.7123], ["O", 0.106, 0.5661, 0.7866], ["Y", 0.7605, 0.5148, 0.9334], ["Y", 0.1068, 0.6707, 0.684], ["Y", 0.4285, 0.379, 0.7477], ["O", 0.751, 0.8563, 0.8308], ["Y", 0.2711, 0.5506, 0.8153], ["Mg", 0.7223, 0.0261, 0.8139], ["Mg", 0.1054, 0.347, 0.7365], ["O", 0.5706, 0.3271, 0.8458], ["O", 0.2727, 0.337, 0.7136], ["O", 0.3138, 0.9727, 0.8272], ["Y", 0.3322, 0.0349, 0.6879], ["O", 0.0356, 0.0362, 0.7712], ["O", 0.318, 0.8381, 0.7063], ["O", 0.6685, 0.8368, 0.9633], ["O", 0.9379, 0.7664, 0.9106], ["O", 0.7177, 0.8892, 0.7743], ["Mg", 0.5887, 0.7231, 0.8029], ["O", 0.6269, 0.5548, 0.8982], ["O", 0.1823, 0.8273, 0.9627], ["O", 0.7331, 0.8582, 0.9071], ["Y", 0.4155, 0.3924, 0.8667], ["O", 0.503, 0.9934, 0.962], ["Y", 0.0234, 0.6372, 0.8781], ["O", 0.8946, 0.2, 0.8952], ["Mg", 0.0309, 0.2277, 0.8608], ["O", 0.4493, 0.6838, 0.7198], ["O", 0.9967, 0.8028, 0.8475], ["O", 0.5912, 0.0913, 0.7867], ["O", 0.4963, 0.0022, 0.6535], ["O", 0.4805, 0.2298, 0.7179], ["O", 0.6076, 0.0654, 0.8442], ["Mg", 0.1371, 0.1773, 0.6824], ["O", 0.6183, 0.5448, 0.7188], ["Y", 0.2774, 0.694, 0.746], ["Mg", 0.3222, 0.3458, 0.9455], ["Mg", 0.2763, 0.5801, 0.8838], ["O", 0.7867, 0.4055, 0.7121], ["O", 0.8356, 0.1741, 0.9617], ["O", 0.6046, 0.5847, 0.7751], ["Y", 0.7446, 0.2765, 0.8683], ["O", 0.1447, 0.5893, 0.9114], ["O", 0.4933, 0.5557, 0.8325], ["Y", 0.3304, 0.5132, 0.6835], ["Y", 0.8672, 0.295, 0.6851], ["O", 0.8253, 0.6818, 0.966], ["O", 0.1289, 0.0094, 0.7061], ["Mg", 0.8338, 0.8371, 0.942], ["O", 0.2392, 0.6976, 0.8508], ["O", 0.9151, 0.2008, 0.8242], ["O", 0.4348, 0.7811, 0.9047], ["Mg", 0.409, 0.9212, 0.7925], ["Y", 0.183, 0.1983, 0.8013], ["Mg", 0.5019, 0.1535, 0.9421], ["Y", 0.6077, 0.4096, 0.682], ["O", 0.5784, 0.1263, 0.9044], ["O", 0.1622, 0.8503, 0.6529], ["O", 0.3372, 0.4509, 0.9089], ["O", 0.1676, 0.3368, 0.6527], ["O", 0.3509, 0.6579, 0.9638], ["Y", 0.4209, 0.925, 0.8702], ["Y", 0.006, 0.3721, 0.9314], ["O", 0.6847, 0.0864, 0.71], ["O", 0.2527, 0.9509, 0.8938], ["O", 0.3404, 0.186, 0.6536], ["O", 0.6816, 0.8459, 0.6524], ["O", 0.9385, 0.7485, 0.7789], ["Y", 0.6509, 0.2129, 0.7447], ["O", 0.2374, 0.8622, 0.7678], ["O", 0.9118, 0.4838, 0.8414], ["O", 0.5033, 0.4947, 0.9636], ["Mg", 0.5922, 0.4479, 0.8073], ["O", 0.9694, 0.4998, 0.964], ["Y", 0.5518, 0.8764, 0.6871], ["O", 0.6494, 0.3242, 0.963], ["Mg", 0.8768, 0.8767, 0.7953], ["O", 0.9976, 0.4861, 0.6524], ["O", 0.7237, 0.3994, 0.7796], ["O", 0.9813, 0.7254, 0.7154], ["Mg", 0.1766, 0.9835, 0.8563], ["O", 0.0044, 0.0222, 0.6514], ["Mg", 0.0916, 0.899, 0.7456], ["Y", 0.8557, 0.0502, 0.7398], ["O", 0.9992, 0.9946, 0.9622], ["O", 0.1399, 0.5203, 0.713], ["Mg", 0.4987, 0.1643, 0.8175], ["O", 0.3283, 0.1639, 0.9596], ["O", 0.2335, 0.3909, 0.7755], ["O", 0.1774, 0.1602, 0.8513], ["O", 0.2099, 0.4176, 0.855], ["Mg", 0.2828, 0.7487, 0.9371], ["Y", 0.8063, 0.5769, 0.7461], ["Y", 0.0981, 0.7474, 0.8083], ["O", 0.3334, 0.6806, 0.6536], ["Mg", 0.6222, 0.719, 0.741], ["O", 0.8579, 0.4403, 0.9033], ["Y", 0.5195, 0.6589, 0.9291], ["Y", 0.9031, 0.3699, 0.7981], ["O", 0.4082, 0.2613, 0.7915], ["Y", 0.9035, 0.8408, 0.6825], ["O", 0.4196, 0.7454, 0.7906], ["O", 0.1541, 0.3322, 0.9633], ["O", 0.8249, 0.6472, 0.6532], ["O", 0.8945, 0.264, 0.7555]]}, "definitions": "The barrier for holes is the channel's valence edge less the insulator's, and that for electrons is the insulator's conduction edge less the channel's. By our own rule, the glass's valence edge passes over one filled level for every 20 anions, which in oxides usually puts it 0.2 to 0.7 eV under the highest, and with nitrogen can put it further. Its conduction edge passes over up to as many empty levels that are spread over fewer than ten atoms.", "run_times": ["r²SCAN and HSE06 on the channel's crystal (8 atoms): 8 s on 16 vCPUs (Intel Xeon).", "melt, quench and vibrations of the glass with PET-MAD, 6 runs (108 atoms): 1,832 to 1,926 s each on 4 vCPUs (AMD EPYC).", "r²SCAN relaxation of the glass in the DFT code, 6 runs (108 atoms): 109 to 269 s each on 16 vCPUs (AMD EPYC, Intel Xeon).", "levels of the glass in the DFT code, once with HSE06 and twice with dielectric-dependent PBE0, 6 runs (108 atoms): 342 to 834 s each on 16 vCPUs (AMD EPYC, Intel Xeon).", "melt and quench of the insulator on the channel with PET-MAD, 10 runs (279 atoms): 917 to 1,557 s each on 16 vCPUs (AMD EPYC, Intel Xeon).", "r²SCAN relaxation of the stack in the DFT code, 10 runs (375 atoms): 253 to 888 s each on 16 vCPUs (AMD EPYC, Intel Xeon)."]}